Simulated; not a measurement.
{"formula": "C4H7KO6", "space_group": "Cc", "property": "piezoelectric response", "method": {"name": "r²SCAN+rVV10, from the Berry phases and stresses of strained cells, the Born charges and the vibrations at Γ, at 0 K, with the response to a field in r²SCAN", "program": "dft", "known_error": "In our tests of r²SCAN on three crystals like wurtzite, d₃₃ was 2 to 20% from the measured one, and a soft crystal's coefficients, or those whose electrons' and atoms' parts largely cancel, can be much further off."}, "notes": ["The H nuclei's zero-point motion is left out, and can change the response greatly where a hydrogen bond is short or a group of atoms turns easily.", "The coefficients are the independent ones of one domain, in Voigt's notation, with x along a and y in the plane of a and b. e is for a held strain, and d for a free crystal. Both change sign in the inverted crystal.", "The remaining notes are on the crystal's structure and ground state.", "The gap in r²SCAN+rVV10 is typically 20 to 30% too narrow, by our tests."], "values": {"largest_longitudinal_e_C_per_m2": 0.67, "largest_longitudinal_d_pC_per_N": 11.8, "largest_shear_d_pC_per_N": null, "size_of_hydrostatic_d_pC_per_N": 6.2, "largest_longitudinal_g_mV_m_per_N": 252, "largest_thickness_coupling_k2_percent": 10.3, "largest_shear_thickness_coupling_k2_percent": 4.7, "largest_clamped_film_e31f_C_per_m2": 0.24, "largest_harvesting_figure_GPa": 1.5, "e_C_per_m2": {"e11": -0.2, "e12": -0.14, "e13": -0.34, "e15": 0.19, "e24": 0.1, "e26": 0.04, "e31": 0.12, "e32": -0.03, "e33": 0.4, "e35": -0.19}, "d_pC_per_N": null, "elastic_constants_GPa": {"C11": 33.0, "C12": 18.2, "C13": 25.3, "C22": 37.5, "C23": 16.5, "C33": 105, "C44": 9.5, "C55": 16.2, "C66": 8.5, "C15": -1.7, "C25": -0.2, "C35": -21.3, "C46": -3.7}}, "structure": {"cell": {"a": 10.377, "b": 10.303, "c": 7.541, "beta": 121.08}, "sites": [["K", "4a", 0.0027, 0.0634, 0.0018], ["H", "4a", 0.0326, 0.3095, 0.6596], ["H", "4a", 0.157, 0.4378, 0.6864], ["H", "4a", 0.1744, 0.3237, 0.2513], ["H", "4a", 0.2821, 0.0542, 0.7719], ["H", "4a", 0.3632, 0.2801, 0.7964], ["H", "4a", 0.3126, 0.104, 0.0829], ["H", "4a", 0.4237, 0.121, 0.325], ["C", "4a", 0.1488, 0.3436, 0.7464], ["C", "4a", 0.1865, 0.2313, 0.4896], ["C", "4a", 0.2026, 0.3565, 0.9753], ["C", "4a", 0.247, 0.2445, 0.7201], ["O", "4a", 0.1038, 0.142, 0.3868], ["O", "4a", 0.1055, 0.3313, 0.0279], ["O", "4a", 0.2263, 0.3273, 0.4145], ["O", "4a", 0.2367, 0.127, 0.8086], ["O", "4a", 0.3285, 0.082, 0.2189], ["O", "4a", 0.3352, 0.388, 0.0974]], "relaxed_in": "r²SCAN+rVV10", "starting_structure": "a measured one from the Crystallography Open Database"}, "ground_state": {"method": "r²SCAN+rVV10", "program": "dft", "energy_above_hull_meV_per_atom": 103, "magnetic_order": "none"}, "notes_on_the_results": {"notes": ["The longitudinal e is largest in size along (x, y, z) = (−0.57, 0.00, 0.82), at +0.67 C/m². Of that, +0.02 comes from the electrons with the atoms held, and +0.65 from the atoms' shifts.", "A plate's most nearly longitudinal thickness vibration has a coupling k² of up to 10.3%, with the plate's normal along (x, y, z) = (−0.89, 0.00, 0.46). Along it, the static permittivity with the cell held is 4.5, and the stiffness against stretching is 54 GPa. A shear thickness vibration's k² is up to 4.7%, with the normal along (x, y, z) = (0.99, 0.00, 0.10). Its motion is along (x, y, z) = (−0.08, 0.00, 1.00), with an e of 0.15 C/m² in size and a stiffness at zero field of 12.6 GPa. The static permittivity along that normal is 4.3.", "In a film that its substrate holds in the plane, the transverse coefficient e₃₁,f, which is the charge on its faces for a stretch in the plane, is up to 0.24 C/m² in size, with the film's normal along (x, y, z) = (0.93, 0.00, 0.38). With that normal, e₃₁,f is −0.24 C/m² for a stretch along (x, y, z) = (−0.38, 0.00, 0.93), against −0.09 for one across that. Of the −0.24, +0.11 comes from the electrons with the atoms held, and −0.35 from the atoms' shifts. The harvesting figure e₃₁,f²/ε is up to 1.5 GPa, with the normal along (x, y, z) = (0.93, 0.00, 0.38), where the film's relative permittivity is 4.4.", "The strain coefficients d are too unsure to count one by one, since together they would change by more than a quarter with C₁₁, C₂₂, … C₆₆ each 1 GPa stiffer and the vibrations stiffer by their likely error. Most of that change comes from the vibrations, the lowest of which is at 52 cm⁻¹. So stiffened, the largest shear coefficient would be 11.2 pC/N. The largest longitudinal d is less sensitive, and is 11.8 pC/N in size, with the field along (x, y, z) = (−0.81, 0.00, 0.58). A plate's largest voltage coefficient g is less sensitive, and is 252 mV m/N in size, with the field along (x, y, z) = (−0.85, 0.00, 0.53). The hydrostatic coefficient, which is the polarisation that an equal pressure on all sides gives, is less sensitive, and is 6.2 pC/N in size.", "Those oversensitive figures came out as follows: the largest shear coefficient 19.0 pC/N."]}, "run_times": {"this_property": ["r²SCAN+rVV10 finite-difference Γ-point phonons with their ground state (36 atoms, 32 k-points): 8.0 min on 16 vCPUs (Intel Xeon).", "r²SCAN DFPT permittivity and Born charges with their ground state (36 atoms, 32 k-points, further k-points of its own for the field's response): 14 s on 16 vCPUs (AMD EPYC).", "r²SCAN+rVV10 single point with Berry-phase polarisation, 9 runs (36 atoms, 4×4×4 k-mesh): 7 to 22 s each on 16 vCPUs, summing to 1.9 min.", "Together these used 2.7 vCPU-hours."]}}